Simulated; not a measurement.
{"formula": "AuZn", "space_group": "P2_13", "property": "optical response and colour of a metal", "method": {"name": "r²SCAN", "program": "dft", "known_error": "In our tests on 21 metals, its reflectance near 633 nm missed the measured one by 4 percentage points in the median, but by 19 to 28 in copper, TiN and AuAl₂, and in an earlier test by 38 in VN."}, "notes": ["The spectrum is that of independent particles, without local fields or spin–orbit coupling. The free electrons' damping isn't calculated, but taken as 0.1 eV. The transitions between bands are smeared by 0.1 eV, and their lifetimes, which would smooth peaks and dips, are left out.", "A reflectance is a flat surface's at normal incidence, and the colour is that of its mirror reflection in daylight. They and ε are means over polarisations. The film is free-standing and has that mean ε, and the sunlight is AM1.5G. The sphere is far smaller than the wavelength, and a value for a range is a mean over photon energy.", "r²SCAN puts the filled d bands of Au too high, so any transitions from them begin too low, in a true metal by some tenths of an eV.", "The lowest plasmon is taken as the first energy at which ε₁ rises through zero with an ε₂ under 2, or under 5 if that zero is sharp."], "structure": {"cell": {"a": 5.026}, "sites": [["Au", "4a", 0.3482, 0.3482, 0.3482], ["Zn", "4a", 0.6538, 0.6538, 0.6538]], "relaxed_in": "r²SCAN", "starting_structure": "a calculated one from the Alexandria database"}, "values": {"unscreened_plasma_energy_of_free_electrons_eV": 6.84, "lowest_plasmon_eV": null, "interband_onset_eV": null, "reflectance_percent": {"450 nm": 73, "550 nm": 72, "633 nm": 72, "650 nm": 72}, "permittivity_at_633_nm": {"ε1": -18, "ε2": 23}, "interband_ε2": {"0.5 eV": 53, "0.75 eV": 91, "1 eV": 54, "1.25 eV": 36, "1.5 eV": 27, "2 eV": 22, "3 eV": 8.2, "5 eV": 3.9}, "plasmonic_quality_−ε1/ε2_at_633_nm": 0.75, "colour_CIELAB": {"L*": 88, "a*": 0, "b*": 0, "C*": 0}, "sunlight_absorbed_by_an_opaque_piece_percent": 24, "daylight_through_a_10_nm_film_percent": 18, "absorption_of_a_small_sphere_in_water_um2_per_um3": {"400 to 700 nm": 12, "700 to 1350 nm": 2.9}, "mean_interband_ε2_from_800_to_2500_nm": 54}, "ground_state": {"method": "r²SCAN", "program": "dft", "energy_above_hull_meV_per_atom": 0, "magnetic_order": "none"}, "notes_on_the_results": {"notes": ["The mean ε₁ first rises through zero at 7.27 eV, but with an ε₂ of 3.0 that is too damped to count as a plasmon. With such a loss a zero counts only if its width is under a fifth of its energy, and this one's width is more than that energy. The mean ε has no plasmon up to 22 eV.", "Up to 8 eV, the mean ε₂ of the transitions between bands has a local peak of 95 at 0.7 eV. It is already over 1 at 0.3 eV, the lowest energy that is looked at, so no onset is given.", "The absorption of a small sphere of it in water has no strong, clear peak between 0.5 and 5 eV, but rises to 118 μm² per μm³ by 5 eV. The sphere's plasmon needs ε₁ near −3.5 and a small ε₂."]}, "run_times": {"this_property": ["r²SCAN single point with independent-particle optics (8 atoms, 432 k-points, 103 bands, k·p interpolation between the k-points): 54 s on 4 vCPUs (AMD EPYC)."]}}